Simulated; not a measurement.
{"formula": "ZrCoZn11", "space_group": "C2/m", "property": "magnetocrystalline anisotropy and orbital moments", "method": {"name": "r²SCAN with spin–orbit coupling, in the projected form, by second variation, summed by tetrahedra", "program": "dft", "known_error": "On 20 ferromagnetic metals in our tests, given their measured structures and orders, it had the measured easy direction for 16 and the anisotropy constant within a factor of two for 10, but another order can reverse its sign. r²SCAN has no unique form for spins that can tilt. On 60 random magnets with small cells, in the DFT code but with smearing, older PAW data and coarser k-meshes, the spin–orbit part in its multicollinear form, which we trust less, differed from the projected form's by a median of 21%, and had the other sign for 6. In the projected form, second variation came within 10% of self-consistent runs for 56 of the 58 of those that had both."}, "notes": ["The anisotropy is for 0 K, and includes the dipolar energy. We haven't tested the orbital moments against measurements.", "The remaining notes are on the crystal's structure and ground state.", "r²SCAN puts the magnetic metals Cr, Fe and Co too low in energy beside many of their compounds, so one that has been made can seem unstable, most of all where that element is among its competing phases.", "r²SCAN can give a metal moments that are too large, or that the real one lacks, and can choose the wrong order."], "structure": {"cell": {"a": 5.014, "b": 12.246, "c": 6.517, "beta": 112.25}, "sites": [["Zr", "2a", 0, 0, 0], ["Co", "2c", 0, 0, 0.5], ["Zn", "2d", 0, 0.5, 0.5], ["Zn", "4e", 0.25, 0.25, 0], ["Zn", "8j", 0.1137, 0.395, 0.2158], ["Zn", "8j", 0.1609, 0.171, 0.356]], "relaxed_in": "r²SCAN", "starting_structure": "a calculated one from the Alexandria database"}, "values": {"anisotropy_constant_MJ_per_m3": 0.11, "anisotropy_energy_meV_per_magnetic_atom": 0.13, "easy_axis": "[1 0 −0.41]", "hard_axis": "[0.98 0 1]", "direction_is_clear_of_the_k_point_error": true, "spin_magnetisation_T": 0.09, "orbital_moments_μB": {"spins along [1 0 −0.41]": {"Zr": 0.005, "Co": 0.093}, "spins along b": {"Zr": 0.006, "Co": 0.092}}}, "ground_state": {"method": "r²SCAN", "program": "dft", "energy_above_hull_meV_per_atom": 42, "magnetic_order": "ferromagnetic"}, "notes_on_the_results": {"notes": ["Spin–orbit coupling is added to the collinear state by second variation. In r²SCAN the spin moments within atomic spheres are Zr 0.07, Co 1.30 μB.", "The easiest direction is [1 0 −0.41]. Spins along b cost 0.128 meV per magnetic atom more, and along [0.98 0 1], the hardest, 0.179. The barrier between the first two is K = 0.111 MJ/m³, to within about 0.010 from the k-points and how they are summed.", "In meV per magnetic atom, the energy along b less that along [1 0 −0.41] is made of +0.127 from spin–orbit coupling in second variation with smearing, +0.000 from removing the smearing and +0.001 from the dipolar fields between the atoms (without a sample's shape). Half the change in each element's spin–orbit energy is Zr +0.012, Co +0.110, Zn +0.003. That splits what two elements cause together equally between them, and would add up to the first part if second order were exact.", "Orbital moments are means over a site's atoms, projected on orthogonalised (Löwdin) atomic orbitals, in second variation, and positive where parallel to the atom's spin.", "The anisotropy field 2|K|/M would be 3.26 T and the hardness 4.36, but no field, magnetic hardness or energy product is given as a value where μ₀M is under 0.2 T.", "The dipolar part is summed over the spin density of the run without spin–orbit coupling. It leaves out each atom's field on itself, taking an atom to be all the points that lie nearest to it.", "In its projected form, r²SCAN sees the spin density only along the direction that is being tested, so a tilt of the spins away from that direction has no exchange field.", "The finest k-mesh has 1,920 points. The directions' energies are summed on it by tetrahedra, which have no smearing but converge more slowly with the k-mesh. The density, the spin and orbital moments and the elements' shares have a Gaussian smearing of 0.1 eV. The PAW data and the cutoff, of 561 eV, are the defaults of the DFT code."]}, "run_times": {"this_property": ["r²SCAN single point (13 atoms, 240 k-points, spin-polarised): 49 s on 8 vCPUs (Intel Xeon).", "NumPy and SciPy, dipolar sum over the spin density: 6 s on 8 vCPUs (Intel Xeon).", "r²SCAN single point with force-theorem magnetic anisotropy, continued from the converged state (13 atoms, 240 k-points, 1,920-point k-mesh for the non-self-consistent bands, spin-polarised): 5.6 min on 8 vCPUs (Intel Xeon).", "Together these used 52 vCPU-minutes."]}}